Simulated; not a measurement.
{"material": "amorphous Sb₄₈Te₅₂", "nominal_atomic_percent": {"Sb": 48.0, "Te": 52.0}, "how_its_cells_were_made": "A learned potential (a NEP) cooled 6 melts of about 100 atoms (starting temperature 1200 K) at 2.1 to 6.3 K/ps, under 0.3 GPa, and another, PET-MAD, annealed them. VASP, in r²SCAN+rVV10 without spin, then relaxed each glass's atoms and volume at 0 K. The melts were cooled under a load, which was chosen to bring six trial glasses near their measured densities. So fast a quench leaves more disorder than a real glass has, and the composition may really crystallise or unmix.", "remarks": ["Some of these results are doubtful; see the notes after them."], "cell": "Number 5 of 5. One cell's values scatter about the glass's.", "atoms_in_the_cell": {"Sb": 48, "Te": 52}, "structure": {"method": "A learned potential's quench, last relaxed in r²SCAN+rVV10 by our DFT code.", "cubic_cell_side_angstrom": 15.205, "positions_angstrom": {"Sb": [[2.76, 0.97, 15.02], [5.18, 11.09, 9.4], [5.28, 14.96, 11.87], [4.22, 0.51, 5.87], [8.1, 11.37, 0.77], [6.56, 6.88, 9.16], [10.83, 3.45, 12.19], [10.3, 6.04, 9.09], [10.7, 11.39, 2.07], [13.45, 4.56, 3.34], [5.04, 8.6, 11.03], [9.28, 8.65, 5.19], [10.08, 15.07, 8.53], [6.39, 2.42, 8.56], [2.39, 5.49, 7.94], [2.05, 7.77, 9.76], [5.79, 2.74, 2.97], [9.93, 3.5, 5.4], [2.03, 9.2, 14.98], [5.4, 7.54, 6.61], [5.26, 9.5, 3.11], [13.4, 13.58, 10.05], [14.23, 10.15, 11.34], [14.44, 9.27, 4.98], [14.85, 2.31, 6.17], [14.07, 2.03, 12.65], [11.72, 7.11, 12.68], [11.33, 13.92, 0.75], [1.6, 7.45, 2.09], [10.96, 2.42, 1.0], [11.02, 0.81, 4.81], [2.9, 12.43, 3.16], [4.35, 6.74, 2.51], [9.92, 10.72, 12.96], [7.22, 5.35, 2.77], [0.48, 13.14, 13.73], [5.11, 3.8, 13.43], [0.79, 4.17, 13.0], [12.95, 9.58, 0.4], [14.56, 8.64, 8.89], [13.49, 2.97, 9.89], [6.86, 12.76, 5.15], [4.06, 4.15, 0.95], [0.8, 14.35, 3.52], [0.98, 4.23, 4.36], [5.74, 7.49, 15.07], [9.0, 13.09, 11.54], [12.19, 11.59, 6.69]], "Te": [[0.4, 6.34, 6.13], [9.15, 5.71, 11.73], [3.96, 12.57, 5.85], [4.57, 10.3, 0.47], [11.15, 9.39, 10.79], [13.08, 5.77, 9.99], [1.16, 4.11, 0.64], [1.18, 15.06, 6.27], [1.02, 3.11, 8.85], [13.21, 7.79, 2.92], [9.85, 11.98, 4.66], [2.01, 9.48, 4.03], [0.34, 15.19, 10.96], [7.25, 9.69, 6.92], [3.4, 0.12, 2.69], [10.08, 4.68, 2.55], [12.77, 14.67, 7.48], [14.45, 8.14, 13.39], [7.25, 8.86, 12.75], [5.81, 0.97, 14.42], [7.62, 1.15, 10.79], [5.07, 4.59, 9.97], [2.77, 2.32, 12.27], [9.32, 12.36, 8.65], [4.53, 3.49, 5.34], [2.88, 12.54, 10.11], [4.09, 0.75, 8.69], [15.07, 0.25, 0.07], [6.52, 13.13, 2.36], [7.2, 0.33, 5.69], [11.68, 8.68, 6.89], [10.57, 8.05, 15.11], [14.98, 11.27, 7.91], [9.14, 2.12, 14.07], [3.29, 9.44, 7.77], [3.25, 13.59, 14.09], [9.86, 3.34, 8.46], [1.96, 10.65, 11.96], [11.34, 0.1, 11.09], [8.88, 13.87, 14.55], [7.93, 6.07, 5.68], [12.39, 4.74, 5.95], [13.4, 1.52, 3.49], [12.6, 4.49, 14.16], [7.77, 8.6, 2.22], [7.4, 5.06, 15.01], [0.52, 11.39, 0.9], [12.38, 11.99, 13.8], [13.62, 11.89, 4.18], [3.67, 6.55, 13.28], [9.42, 0.46, 2.5], [6.34, 12.29, 12.23]]}}, "density": {"method": "The volume that VASP's r²SCAN+rVV10 gave after the learned potential's quench.", "known_error": "It was about 4% under the measured density in 32 chalcogenide glasses and films.", "g_per_cm3": 5.9}, "thermal_conductivity": {"method": "Calculated by the harmonic theory of Allen and Feldman, in r²SCAN+rVV10 without spin, by our plane-wave PAW DFT code. That relaxed the cell's atoms again at its volume, to 0.003 eV/Å, and found its force constants by perturbation theory, at 300 eV and Γ. They were interpolated to 4×4×4 wavevectors. The long-ranged forces of the Born charges are left out in this cell, where the filled and empty levels at that k-point, which may be a defect's, lie within 0.5 eV, and the levels there are smeared by 0.05 eV. A mode's diffusivity sums its couplings to the others by the heat flux, and we gave that sum's delta function a Gaussian's standard deviation of 0.27 meV, which is four spacings of the lower half of the modes. The modes have Bose–Einstein statistics, and the structure is frozen at every temperature. Anharmonicity, the long free paths of sound waves, any electrons' heat and a film's interfaces are left out.", "known_error": "It usually reads low, and it failed its check on changes. For about 35 chalcogenide glasses and films at room temperature, it gave a median of about 0.75 of the measured value, and 0.6 to 1.15 for eight in ten. Most bulk selenides read about 0.7, as did Ge₂Sb₂Te₅, the best-measured film, while one laboratory's films and two Te-rich glasses mostly read high. It followed the changes among bulk Ge–Ga–Se glasses, but among like tellurides it did worse than assuming none. Other temperatures are unchecked, and many such glasses soften or crystallise below 600 K.", "cautions": ["Some of these results are doubtful; see the notes after them."], "at_300_k_w_per_m_k": 0.16, "along_x_y_and_z_at_300_k_w_per_m_k": [0.151, 0.178, 0.15], "by_temperature_w_per_m_k": {"100 K": 0.149, "150 K": 0.155, "200 K": 0.158, "250 K": 0.159, "300 K": 0.16, "400 K": 0.16, "500 K": 0.161, "600 K": 0.161}, "notes_on_the_results": {"cautions": ["In this cell, some interpolated modes away from Γ are imaginary, and are left out."]}}, "notes_on_the_results": {"remarks": ["5 of the 6 melts showed Bragg peaks at first, and ended amorphous only when cooled again, faster.", "1 of the 6 melts ended with crystallites or stacked layers, and is left out."]}, "run_times": ["r²SCAN+rVV10 relaxation, perturbation theory and Allen–Feldman sums in our DFT code (100 atoms): 3,241 s on 16 vCPUs (AMD EPYC)."]}